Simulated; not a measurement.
{"molecule": "Rh(PF3)2", "what": "How bis(trifluorophosphine)rhodium ionises, takes up an electron and breaks into ions, in the gas", "formula": "F6P2Rh", "ligands": {"PF3": "trifluorophosphine"}, "about": "Each species is calculated as one molecule in vacuum, in its lowest form found. Molecules are chosen to fill series, and some have never been made.", "series": ["The ions of M(PF3)2, in the gas", "The ions of RhL2 (L neutral), in the gas", "The ions of Rh(CO)₂₋ₙ(PF3)ₙ, in the gas", "The ions of Rh(PF3)ₙ, in the gas", "Ions by the loss of PF3 from M(PF3)2, in the gas", "Ions by the loss of L from RhL2 (L neutral), in the gas", "Ions by the loss of PF3 from Rh(PF3)ₙ, in the gas"], "method": {"program": "PySCF 2.15.1, with density fitting. Our own code converges most of its orbitals, by direct minimisation, moves the atoms, and does some of its sums in a faster order.", "structures": "Relaxed in ωB97X-D3(BJ) and def2-TZVP (def2-SVP on C and H past 12 atoms), with core potentials beyond Kr, and with diffuse s and p functions for an anion. Differences of its forces gave the harmonic vibrations. Hirshfeld's charges and spins rest on spherical, spin-restricted Hartree–Fock atoms in their ground configurations, with fractional fillings.", "search": "A neutral's shapes, conformers and spins were searched with the learned potential OrbMol-v2, and then with DFT. Each ion was relaxed in its likely spins, first in def2-SVP, from the neutral's structure, from forms that the potential proposed and, with up to 8 atoms, from stretched and bent ones. It's the lowest form that any start reached, even if its bonds changed. Other isomers weren't searched for, and may lie lower.", "energies": "Differences of single points on those structures, with all electrons and scalar relativity (X2C), in x2c-TZVPPall with diffuse s, p and d functions (on H, x2c-TZVPall with a diffuse s). Each electronic state is the lowest found in ωB97X-D3(BJ), and the other methods start from it. Open shells are unrestricted, and so is a singlet where that was found to lower it. The main method is ωB97M-V, whose VV10 term is added after convergence, and B2GP-PLYP is a double hybrid. Each species has the spin that is lowest in ωB97M-V, unless all three other functionals put another lower. PBE0, and r²SCAN more so, tend to spread a hole or an extra electron too widely, which makes such ions too stable. An anion counts only if it holds its electron, in ωB97M-V and at its own structure, since the energy of one that doesn't depends on the basis.", "shared_terms": "Every method's value includes the same spin–orbit shift, from two-component X2C with Boettger's screening, in a split-valence basis, with 30% exact and 70% non-collinear Slater exchange, whose spin part is scaled where a transition metal's spin would otherwise change. In tests that scaling itself lowered a state by up to 0.14 eV (2% of an ionisation energy), and which states had it isn't recorded. The shift can also miss much of a degenerate level's lowering, which matters most in small radicals of heavy metals. Adiabatic values and thresholds are for 0 K, with the same unscaled zero-point energies. Vertical ones have none. An affinity is positive where the anion lies below the neutral.", "neutrals_whose_search_was_refined_in_PBE0-D3(BJ)_in_dft": ["Rh(PF3)2", "PF3"]}, "checks_against_measurements": ["On 24 measured vertical ionisation energies of transition metals' compounds (d⁰ and d¹⁰ halides and oxides, metallocenes and two carbonyls), ωB97M-V is off by a mean of 0.22 eV (2.3%), which passes the limit of 5% that was set beforehand, as do its trends. It had no case like this one, so this counts as unchecked.", "On 23 measured adiabatic ionisation energies of transition metals' compounds (small oxides, carbonyls, Cp compounds and three monofluorides), ωB97M-V is off by a mean of 0.22 eV (2.9%), which passes the limit of 5% that was set beforehand, as do its trends. It had no case like this one, so this counts as unchecked.", "On 36 measured adiabatic electron affinities of transition metals' compounds (mostly oxides and carbonyls, with only two halides), ωB97M-V is off by a mean of 0.20 eV (9.8%), which passes the limit of 12% that was set beforehand, as do its trends. It had no case like this one, so this counts as unchecked.", "On 14 measured vertical detachment energies (two thirds of them of metal halides' closed-shell anions), ωB97M-V is off by a mean of 0.13 eV (2.7%), but that is too few to judge. It gave no value for 1 more. Its mean signed error is -2.0%, and its largest is 0.22 eV. Its differences between related molecules are 17% off, and 5 of the 5 that are clearly not zero have the right sign. The other methods' mean errors are PBE0-D3(BJ) 11.1% on 14, r²SCAN-D4 15.0% on 14, B2GP-PLYP-D3(BJ) 5.4% on 14, CCSD(T) 1.2% on 14.", "On 16 measured thresholds of dissociative ionisation (of halomethanes, three hydrides and three carbonyls), ωB97M-V is off by a mean of 0.25 eV (2.1%), which passes the limit of 3% that was set beforehand, as do its trends. It had no case like this one, so this counts as unchecked.", "Vertical affinities and the other thresholds have no check of their own."], "check_of_the_search": "120 of these molecules, of up to 25 atoms, were drawn at random and calculated again from other starts, with twice the search. Of 63 main-group ones, 59 kept their ionisation energies and adiabatic affinity within 0.05 eV (about 0.5% of an ionisation energy), and in 1 a value changed by over 0.2 eV or only one search found the ion. Of 57 with a transition metal, 54 kept their ionisation energies and adiabatic affinity within 0.05 eV (about 0.5% of an ionisation energy), and in none a value changed by over 0.2 eV or only one search found the ion.", "check_in_a_second_code": "Psi4 1.11 repeated ωB97M-V's single points for 56 small molecules drawn at random, from its own first guess and with no search for the electronic state. Of 99 adiabatic ionisation energies and affinities, 88 agree within 0.02 eV (about 0.2% of an ionisation energy, or 1% of an affinity), and 9 differ by over 0.1 eV. In 8 of those Psi4's total energies are the higher, as they would be if it stopped in a higher state. The median difference is 0.3 meV. ", "doubts": ["Some of these results are doubtful; see the notes after them."], "ionisation": {"vertical_ionisation_energy": {"eV": {"ωB97M-V": 8.14, "PBE0-D3(BJ)": 8.19, "r²SCAN-D4": 8.13, "B2GP-PLYP-D3(BJ)": 8.44}, "agreement": "They agree on its sign, and span 0.31 eV (4% of ωB97M-V's).", "of_which_eV": {"spin–orbit": -0.01}}, "adiabatic_ionisation_energy": {"eV": {"ωB97M-V": 7.5, "PBE0-D3(BJ)": 7.52, "r²SCAN-D4": 7.49, "B2GP-PLYP-D3(BJ)": 7.56}, "agreement": "They agree on its sign, and span 0.07 eV (1% of ωB97M-V's).", "of_which_eV": {"zero-point": 0.05, "spin–orbit": 0.0}}, "the_ion's_relaxation_from_the_neutral's_structure_in_ωB97M-V_eV": -0.69, "the_orbital_that_is_emptied_in_ωB97M-V": {"percent_on": {"Rh 4d": 51, "P 3s": 19, "P 3p": 15, "F 2p": 8, "beyond the free atoms' filled and partly filled shells": 7}, "rms_radius_Å": 1.7, "note": "One of the two states is a broken-symmetry singlet, which can make this orbital too local.", "without_that_electron_it_is_a": "singlet"}}, "attachment": {"vertical_electron_affinity": {"eV": {"ωB97M-V": 1.68, "PBE0-D3(BJ)": 1.62, "r²SCAN-D4": 1.63, "B2GP-PLYP-D3(BJ)": 2.1}, "agreement": "They agree on its sign, and span 0.48 eV (29% of ωB97M-V's).", "of_which_eV": {"spin–orbit": 0.0}}, "adiabatic_electron_affinity": {"eV": {"ωB97M-V": 2.42, "PBE0-D3(BJ)": 2.43, "r²SCAN-D4": 2.53, "B2GP-PLYP-D3(BJ)": 2.85}, "agreement": "They agree on its sign, and span 0.43 eV (18% of ωB97M-V's).", "of_which_eV": {"zero-point": 0.04, "spin–orbit": 0.0}}, "anion's_vertical_detachment_energy": {"eV": {"ωB97M-V": 3.13, "PBE0-D3(BJ)": 3.19, "r²SCAN-D4": 3.19, "B2GP-PLYP-D3(BJ)": 3.73}, "agreement": "They agree on its sign, and span 0.60 eV (19% of ωB97M-V's).", "of_which_eV": {"spin–orbit": -0.01}}, "the_ion's_relaxation_from_the_neutral's_structure_in_ωB97M-V_eV": -0.71, "the_extra_electron's_orbital_in_the_relaxed_anion_in_ωB97M-V": {"percent_on": {"Rh 4d": 71, "P 3p": 8, "Rh 5s": 8, "P 3s": 7}, "rms_radius_Å": 1.5, "without_that_electron_it_is_a": "doublet"}}, "breaking": {"a_threshold_is": "The least energy that an electron has to bring, for two parts at rest in their lowest forms. An ion can appear later than that, since no barrier or rate of breaking is calculated, and attachment happens only at the molecule's resonances, which aren't calculated either. A negative threshold means that the step gives out energy. To break a bond into neutrals or an ion pair, an electron usually has to excite the molecule first, which can take several eV more than the energy given. Only the breaks that are listed were calculated, and another, such as one within a ligand or the loss of H2 or HX, may need less.", "breaks": [{"parts": [{"species": "Rh(PF3)", "name": "(trifluorophosphine)rhodium", "spins": {"Rh(PF3)": "doublet", "Rh(PF3)⁺": "triplet", "Rh(PF3)⁻": "singlet"}, "in_ωB97M-V_eV": {"adiabatic ionisation energy": 7.76, "adiabatic electron affinity": 1.11}}, {"species": "PF3", "name": "phosphorus trifluoride", "spins": {"PF3": "singlet", "PF3⁺": "doublet", "PF3⁻": "doublet"}, "in_ωB97M-V_eV": {"adiabatic ionisation energy": 11.4, "adiabatic electron affinity": -0.36}}], "thresholds": [{"bond dissociation energy at 0 K": "Rh(PF3)2 → Rh(PF3) + PF3", "eV": {"ωB97M-V": 1.29, "PBE0-D3(BJ)": 1.58, "r²SCAN-D4": 1.81, "B2GP-PLYP-D3(BJ)": 1.61}, "agreement": "They agree on its sign, and span 0.52 eV (40% of ωB97M-V's).", "of_which_eV": {"zero-point": -0.06, "spin–orbit": -0.07}}, {"dissociative ionisation": "e⁻ + Rh(PF3)2 → Rh(PF3)⁺ + PF3 + 2 e⁻", "eV": {"ωB97M-V": 9.05, "PBE0-D3(BJ)": 9.3, "r²SCAN-D4": 9.58, "B2GP-PLYP-D3(BJ)": 9.55}, "agreement": "They agree on its sign, and span 0.53 eV (6% of ωB97M-V's).", "of_which_eV": {"zero-point": -0.04, "spin–orbit": -0.07}, "dissociation_energy_of_Rh(PF3)2⁺_into_these_in_ωB97M-V_eV": 1.54}, {"dissociative ionisation": "e⁻ + Rh(PF3)2 → Rh(PF3) + PF3⁺ + 2 e⁻", "eV": {"ωB97M-V": 12.69, "PBE0-D3(BJ)": 12.76, "r²SCAN-D4": 12.84, "B2GP-PLYP-D3(BJ)": 12.87}, "agreement": "They agree on its sign, and span 0.18 eV (1% of ωB97M-V's).", "of_which_eV": {"zero-point": -0.03, "spin–orbit": -0.07}, "dissociation_energy_of_Rh(PF3)2⁺_into_these_in_ωB97M-V_eV": 5.19}, {"dissociative attachment": "e⁻ + Rh(PF3)2 → Rh(PF3)⁻ + PF3", "eV": {"ωB97M-V": 0.18, "PBE0-D3(BJ)": 0.3, "r²SCAN-D4": 0.33, "B2GP-PLYP-D3(BJ)": -0.08}, "agreement": "They disagree on its sign, and span 0.41 eV (228% of ωB97M-V's).", "of_which_eV": {"zero-point": -0.08, "spin–orbit": 0.01}, "dissociation_energy_of_Rh(PF3)2⁻_into_these_in_ωB97M-V_eV": 2.59}, {"dissociative attachment": "e⁻ + Rh(PF3)2 → Rh(PF3) + PF3⁻", "eV": {"ωB97M-V": 1.65, "PBE0-D3(BJ)": 1.79, "r²SCAN-D4": 1.98, "B2GP-PLYP-D3(BJ)": 1.95}, "agreement": "They agree on its sign, and span 0.33 eV (20% of ωB97M-V's).", "of_which_eV": {"zero-point": -0.14, "spin–orbit": -0.07}, "dissociation_energy_of_Rh(PF3)2⁻_into_these_in_ωB97M-V_eV": 4.07}, {"ion pair": "e⁻ + Rh(PF3)2 → Rh(PF3)⁺ + PF3⁻ + e⁻", "eV": {"ωB97M-V": 9.41, "PBE0-D3(BJ)": 9.51, "r²SCAN-D4": 9.75, "B2GP-PLYP-D3(BJ)": 9.89}, "agreement": "They agree on its sign, and span 0.48 eV (5% of ωB97M-V's).", "of_which_eV": {"zero-point": -0.12, "spin–orbit": -0.07}}]}], "notes": ["In ωB97M-V the lowest dissociative ionisation here is e⁻ + Rh(PF3)2 → Rh(PF3)⁺ + PF3 + 2 e⁻, at 9.05 eV. It's the lowest in the other methods too.", "In ωB97M-V the lowest dissociative attachment here is e⁻ + Rh(PF3)2 → Rh(PF3)⁻ + PF3, at 0.18 eV. It's the lowest in the other methods too."]}, "structures": [{"species": "Rh(PF3)2", "spin": "doublet", "⟨S²⟩_in_ωB97M-V": 0.75, "in_ωB97X-D3(BJ)": {"parts": [{"part": "Rh", "count": 1, "Hirshfeld_charge_e": 0.07, "Hirshfeld_spin": 0.73}, {"part": "PF3", "count": 2, "distances_Å": {"Rh–P": 2.144}, "Hirshfeld_charge_e": -0.04, "Hirshfeld_spin": 0.13}], "angles_degrees": {"P–Rh–P": [98]}, "zero_point_energy_eV": 0.572, "atoms_Å": "Rh 0.000 0.000 0.000; F 0.323 2.992 -1.055; P 0.532 2.068 0.192; F -0.078 3.036 1.272; F 2.042 2.407 0.438; F 2.498 -1.420 -1.510; P 1.259 -0.468 -1.668; F 2.019 0.735 -2.326; F 0.685 -1.089 -2.992"}}, {"species": "Rh(PF3)2⁺", "spin": "singlet", "spins_relaxed": ["singlet", "triplet"], "electronic_energies_of_other_low_spins_over_this_one_eV": {"triplet": {"ωB97M-V": 0.46, "PBE0-D3(BJ)": 0.48, "r²SCAN-D4": 0.62, "B2GP-PLYP-D3(BJ)": 0.75}}, "starts_relaxed": {"by the learned potential": 22, "by DFT": 3}, "in_ωB97X-D3(BJ)": {"parts": [{"part": "Rh", "count": 1, "Hirshfeld_charge_e": 0.37}, {"part": "PF3", "count": 2, "distances_Å": {"Rh–P": 2.121}, "Hirshfeld_charge_e": 0.31}], "angles_degrees": {"P–Rh–P": [88]}, "zero_point_energy_eV": 0.622, "atoms_Å": "Rh 0.000 0.000 0.000; F 1.254 2.866 -0.453; P 0.963 1.793 0.600; F 0.108 2.548 1.626; F 2.318 1.694 1.306; F 2.998 -0.322 -0.956; P 1.541 -0.283 -1.430; F 1.636 0.694 -2.605; F 1.380 -1.636 -2.137"}}, {"species": "Rh(PF3)2⁻", "spin": "singlet", "spins_relaxed": ["singlet", "triplet"], "starts_relaxed": {"by the learned potential": 18, "by DFT": 4}, "in_ωB97X-D3(BJ)": {"parts": [{"part": "Rh", "count": 1, "Hirshfeld_charge_e": -0.2}, {"part": "PF3", "count": 2, "distances_Å": {"Rh–P": 2.085}, "Hirshfeld_charge_e": -0.4}], "angles_degrees": {"P–Rh–P": [117]}, "zero_point_energy_eV": 0.535, "atoms_Å": "Rh 0.000 0.000 0.000; F -1.005 1.285 2.819; P 0.239 0.819 1.902; F 1.106 0.286 3.169; F 0.935 2.261 1.946; F -1.031 1.813 -2.541; P 0.195 1.292 -1.623; F 1.225 1.186 -2.872; F 0.669 2.779 -1.261"}}], "notes_on_the_results": {"doubts": ["In ωB97M-V, Rh(PF3)2⁺ at the neutral's structure is a mixture of spins (⟨S²⟩ is 0.19, against 0.00 for a pure singlet), and no energy is corrected for that.", "In B2GP-PLYP-D3(BJ), Rh(PF3)2 at the anion's structure slid away from the electronic state that it started in."]}, "run_times": ["ωB97X-D3(BJ) relaxations of a neutral species, with its vibrations, and its single points in four functionals and with spin–orbit coupling, and its ions at that structure, its Hartree–Fock orbitals and its dipole in small fields, in PySCF (9 atoms): 1,656 s on 8 vCPUs (AMD EPYC).", "search over the ions' shapes, conformers and spins, with the learned potential OrbMol-v2, 3 runs (4 to 9 atoms): 16 to 40 s each on 4 vCPUs (AMD EPYC, Intel Xeon).", "ωB97X-D3(BJ) relaxations of a cation, with its vibrations, and its single points in four functionals and with spin–orbit coupling, in PySCF (9 atoms): 1,339 s on 8 vCPUs (AMD EPYC).", "ωB97X-D3(BJ) relaxations of an anion, with its vibrations, and its single points in four functionals and with spin–orbit coupling, in PySCF (9 atoms): 1,208 s on 8 vCPUs (AMD EPYC).", "search over shapes, conformers and spins, with the learned potential OrbMol-v2 (5 atoms): 26 s on 4 vCPUs (AMD EPYC).", "ωB97X-D3(BJ) relaxations of a neutral species, with its vibrations, and its single points in four functionals and with spin–orbit coupling, and its ions at that structure, its Hartree–Fock orbitals and its dipole in small fields, in PySCF, 2 runs (4 to 5 atoms): 63 to 1,440 s each on 4 vCPUs (AMD EPYC).", "ωB97X-D3(BJ) relaxations of a cation, with its vibrations, and its single points in four functionals and with spin–orbit coupling, in PySCF, 2 runs (4 to 5 atoms): 135 to 536 s each on 4 vCPUs (AMD EPYC).", "ωB97X-D3(BJ) relaxations of an anion, with its vibrations, and its single points in four functionals and with spin–orbit coupling, in PySCF, 2 runs (4 to 5 atoms): 226 to 955 s each on 4 vCPUs (AMD EPYC).", "a repeat of two charges' ωB97M-V single points, for the orbital between them, in PySCF (9 atoms): 203 s on 8 vCPUs (AMD EPYC)."]}